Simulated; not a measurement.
{"formula": "MoO3", "space_group": "P6_3", "property": "second-order optical susceptibility", "method": {"name": "r²SCAN perturbation theory to third order, for the electrons at low frequency with the ions held", "program": "The DFT code, with our own scripts for the figures over directions", "known_error": "In our tests on 17 crystals with gaps over 1.5 eV in r²SCAN, a main entry was typically 15% from the one measured with infrared light and at worst 3 times it, in NaNO₂, and small entries were far rougher."}, "notes": ["The response has local fields but no excitons, and keeps r²SCAN's own gap, which is about 2.8 eV on its k-mesh, though a mesh can miss the band edges.", "d is half of χ⁽²⁾, in Voigt's notation with x along a and z along c. Symmetry, and Kleinman's at low frequency, gives the entries that aren't listed, and all change sign in the inverted crystal.", "A powder's d is Kurtz and Perry's root mean square over orientations, which ignores phase matching. The largest d is a size, without its sign.", "The remaining notes are on the crystal's structure and ground state.", "The gap in r²SCAN is typically 20 to 30% too narrow, by our tests."], "caution": "The crystal's structure or ground state is in some doubt; see the notes after the results.", "structure": {"cell": {"a": 4.937, "c": 4.629}, "sites": [["Mo", "2b", "1/3", "2/3", 0], ["O", "6c", 0.0007, 0.3733, 0.8224]], "relaxed_in": "r²SCAN", "starting_structure": "a calculated one from the Alexandria database"}, "values": {"powder_d_pm_per_V": 33.6, "largest_d_with_pump_and_harmonic_polarised_alike_pm_per_V": 41.8, "light_polarised_for_that_d": "at θ = 34° from z, at any φ", "d_pm_per_V": {"d33": 39.0, "d31": 25.2}, "refractive_indices_for_light_polarised": {"across c": 2.409, "along c": 2.304}, "miller_ratio_pm_per_V": 0.337}, "measured": ["Measured on MoO3 (Pnma): refractive index 2.3."], "ground_state": {"method": "r²SCAN", "program": "dft", "energy_above_hull_meV_per_atom": 52, "magnetic_order": "none"}, "notes_on_the_results": {"notes": ["Miller's ratio is the powder's d over the cube of the mean linear susceptibility. The run bounds its own numerical error at 0.01 pm/V in an entry of d.", "The remaining notes are on the crystal's structure and ground state.", "The crystal lies 52 meV per atom above another structure of this formula, one from the Materials Project in space group P2_1/c.", "Another structure of this formula, a measured one (COD 9014987) in space group Pnma, lies 24 meV per atom below the crystal."]}, "run_times": {"this_property": ["r²SCAN DFPT Raman tensors and χ⁽²⁾ with their ground state (8 atoms, 5×5×5 k-mesh, further k-points of its own for the field's response): 19 s on 16 vCPUs (AMD EPYC)."]}}